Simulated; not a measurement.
{"formula": "ZnGa2VO6", "space_group": "C2/c", "property": "a calculation that gave no result", "of": {"calculation": "magnetocrystalline anisotropy", "settings": {"functional": "r2SCAN", "self-consistent": false}}, "method": {"name": "magnetocrystalline anisotropy, for the crystal as relaxed in r²SCAN+U (U = 1 eV on V)", "program": "dft"}, "notes": ["The remaining notes are on the crystal's structure and ground state.", "r²SCAN+U can choose the wrong magnetic order, or give one to a crystal that really has none.", "A U can give moments to a compound with one d electron that really has none, as it does the metal SrVO₃, and VO₂, whose ions really pair."], "structure": {"cell": {"a": 10.35, "b": 8.147, "c": 5.802, "beta": 111.09}, "sites": [["Zn", "4e", 0, 0.2039, 0.25], ["Ga", "8f", 0.2201, 0.089, 0.7616], ["V", "4e", 0, 0.5957, 0.25], ["O", "8f", 0.0889, 0.3925, 0.1352], ["O", "8f", 0.1434, 0.0452, 0.4294], ["O", "8f", 0.1455, 0.2975, 0.7471]], "relaxed_in": "r²SCAN+U (U = 1 eV on V)", "starting_structure": "a calculated one from the Alexandria database"}, "ground_state": {"method": "r²SCAN+U", "program": "dft", "energy_above_hull_meV_per_atom": 88, "magnetic_order": "ferromagnetic"}, "notes_on_the_results": {"notes": ["The anisotropy is not settled, since second variation couldn't be solved, and self-consistent runs alone aren't made for an order of so low a symmetry. The finest k-mesh has 75 points, with a smearing of 0.05 eV."]}, "run_times": {"this_calculation": ["r²SCAN single point with force-theorem magnetic anisotropy, stopped by an error (20 atoms, 36 k-points, spin-polarised): 33 s on 16 vCPUs (AMD EPYC).", "r²SCAN single point (20 atoms, 36 k-points, spin-polarised): 38 s on 4 vCPUs (AMD EPYC).", "r²SCAN single point (20 atoms, 75 k-points, spin-polarised): 18 s on 16 vCPUs (AMD EPYC).", "pymatgen, Ewald sums of magnetic dipoles: 1 s on 4 vCPUs (Intel Xeon).", "Together these used 16 vCPU-minutes."]}}